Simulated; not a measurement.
{"formula": "PtTe2Br", "space_group": "C2/m", "property": "Bader charges", "method": {"name": "r²SCAN+rVV10, with Bader's analysis of the density", "program": "our DFT code", "known_error": "In our tests on over 100 crystals, our DFT code's and VASP's mean charges of an element differed by 0.01 e in the median, and by about 0.3 e at most, in perchlorates, where our DFT code's match a calculation with all the electrons."}, "notes": ["A Bader charge is not an oxidation state: in a salt it's usually smaller, and in an alloy it also counts how the atoms share the space.", "Our own script averages the atoms' charges, and gives any maximum of the density on a bond between two like atoms of a non-metal or metalloid to those atoms.", "Electrons between the atoms, as in an electride, count as an atom's unless the density has a maximum there.", "The values leave out spin–orbit coupling."], "values": {"mean_charges_e": {"Pt": -0.54, "Te": 0.51, "Br": -0.48}, "mean_basin_volumes_Å3": {"Pt": 21.3, "Te": 25.5, "Br": 32.1}}, "structure": {"cell": {"a": 7.003, "b": 4.044, "c": 7.723, "beta": 107.35}, "sites": [["Pt", "2a", 0, 0, 0], ["Te", "4i", 0.2746, 0, 0.8208], ["Br", "2d", 0, 0.5, 0.5]], "relaxed_in": "r²SCAN+rVV10", "starting_structure": "a calculated one from the Open Quantum Materials Database"}, "ground_state": {"method": "r²SCAN+rVV10", "program": "our DFT code", "energy_above_hull_meV_per_atom": 10, "magnetic_order": "none"}, "notes_on_the_results": {"notes": ["The remaining notes are on the crystal's structure and ground state.", "The crystal's structure is within 0.1 Å of space group R-3m."]}, "run_times": {"this_property": ["Our DFT code, r²SCAN+rVV10 single point with Bader charges (4 atoms, 2,160 k-points): 18 s on 16 vCPUs (Intel Xeon)."]}}